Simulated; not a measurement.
{"formula": "SrMg5In7", "space_group": "Imm2", "property": "plasma frequency and Fermi velocity", "method": {"name": "r²SCAN", "program": "The DFT code and BoltzTraP2 26.3.1", "known_error": "In our tests on 28 metals, its plasma frequencies missed the measured ones by 13% in the median and were mostly too high, most of all in the magnets Fe and FeSn, at 1.7 and 2.6 times the measured."}, "notes": ["BoltzTraP2 interpolated the bands from 2178 irreducible k-points. The sums over the Fermi surface are at 300 K, without spin–orbit coupling. The plasma frequency is Drude's, unscreened. All electrons are taken to have one mean free path λ, which isn't calculated. Correlations that make electrons heavier are left out."], "values": {"plasma_frequency_eV": 5.12, "rms_fermi_velocity_1e5_m_per_s": 8.49, "resistivity_times_mean_free_path_1e-16_ohm_m2": 16.7, "lowest_plasma_frequency_eV": 4.92, "highest_plasma_frequency_eV": 5.35, "resistivity_times_mean_free_path_along_best_axis_1e-16_ohm_m2": 15.3, "resistivity_times_mean_free_path_along_worst_axis_1e-16_ohm_m2": 17.9}, "structure": {"cell": {"a": 6.248, "b": 10.374, "c": 9.982}, "sites": [["Sr", "2a", 0, 0, 0], ["Mg", "2b", 0, 0.5, 0.2641], ["Mg", "8e", 0.2475, 0.2518, 0.7485], ["In", "2a", 0, 0, 0.3515], ["In", "2a", 0, 0, 0.653], ["In", "2b", 0, 0.5, 0.7288], ["In", "4d", 0, 0.301, 0.4941], ["In", "4d", 0, 0.3444, 0.0029]], "relaxed_in": "r²SCAN", "starting_structure": "a calculated one from the Alexandria database"}, "ground_state": {"method": "r²SCAN", "program": "dft", "energy_above_hull_meV_per_atom": 38, "magnetic_order": "none"}, "notes_on_the_results": {"notes": ["The plasma frequency is 5.35 eV along a, 5.08 along b and 4.92 along c, with a root mean square of 5.12. On their own k-mesh, these sums have 0.35 states per eV and atom at the Fermi level.", "The resistivity times λ is 15.3 × 10⁻¹⁶ Ω m² along a, 17.1 along b and 17.9 along c, with a harmonic mean of 16.7."]}, "run_times": {"this_property": ["r²SCAN single point with band energies, 10 runs (13 atoms, 160 k-points): from 18 s (bands at 51 k-points) to 92 s (bands at 1,089 k-points) on 16 vCPUs (AMD EPYC), summing to 9.2 min.", "BoltzTraP2, band interpolation and Boltzmann transport, 5 runs (13 atoms, 8 bands): from 10 s (51 irreducible k-points) to 53 s (2,178 irreducible k-points) on 4 vCPUs (Intel Xeon), summing to 1.9 min.", "Together these used 2.6 vCPU-hours."]}}